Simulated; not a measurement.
{"formula": "SmNi2B2", "space_group": "C2/c", "property": "Bader charges", "method": {"name": "r²SCAN, with Bader's analysis of the density", "program": "our DFT code", "known_error": "In our tests on ten compounds of lanthanides with 4f in the core, our DFT code's charge on the lanthanide was 0.03 to 0.08 e higher than VASP's, and no other element's differed by more."}, "notes": ["A Bader charge is not an oxidation state: in a salt it's usually smaller, and in an alloy it also counts how the atoms share the space.", "Our own script averages the atoms' charges, and gives any maximum of the density on a bond between two like atoms of a non-metal or metalloid to those atoms.", "Electrons between the atoms, as in an electride, count as an atom's unless the density has a maximum there.", "The remaining notes are on the crystal's structure and ground state.", "Sm is calculated as trivalent, with its 4f electrons held in the core, so their moment and levels are left out. Its PAW file is pslibrary's, regenerated with an added f projector that was set by agreement with VASP."], "structure": {"cell": {"a": 8.46, "b": 5.407, "c": 6.787, "beta": 127.05}, "sites": [["Sm", "4e", 0, 0.1209, 0.25], ["Ni", "8f", 0.1231, 0.4057, 0.6996], ["B", "8f", 0.1724, 0.3257, 0.0282]], "relaxed_in": "r²SCAN", "starting_structure": "a calculated one from the Materials Project"}, "values": {"mean_charges_e": {"Sm": 1.6, "Ni": -0.27, "B": -0.53}, "mean_basin_volumes_Å3": {"Sm": 17.0, "Ni": 12.8, "B": 9.6}}, "ground_state": {"method": "r²SCAN", "program": "our DFT code", "energy_above_hull_meV_per_atom": 0, "magnetic_order_without_4f_moments": "none"}, "run_times": {"this_property": ["Our DFT code, r²SCAN single point with Bader charges (10 atoms, 700 k-points): 18 s on 16 vCPUs (AMD EPYC)."]}}